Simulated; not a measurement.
{"formula": "C19H24N4O3", "space_group": "P1", "property": "relaxed structure and formation energy", "method": {"name": "r²SCAN+rVV10", "program": "dft", "known_error": "On molecular and organic crystals with hydrogen in our tests, none with a Hubbard U, it put 14 formation energies 0.1 eV per atom below their measured enthalpies, and made volumes 5% too small, on average. Its competing phases and elements may have used any of our builds. Put on one zero, their energies agreed within 0.13 meV per atom in nine of ten, but about one magnetic run in fifty ended in another state."}, "notes": ["The hull is built from a list of measured and predicted phases of these elements, in the same method. Most of those were relaxed by a learned potential and then loosely by DFT, which in a few left the potential's cell as it was.", "The formation energy leaves out zero-point energy, which matters with so much hydrogen, and in our tests those of compounds rich in N–H bonds lay 0.06 to 0.19 eV per atom below their measured enthalpies.", "The cohesive energy is relative to free atoms, and not to free molecules.", "An organic compound can lie far above the hull and still keep, since its bonds change only over high barriers.", "The groups are judged by their atoms' distances, and leave out bonds to metals.", "A label such as C1 counts that element's sites, in the structure's order.", "The formation energy is relative to graphite, H₂ molecules, O₂ molecules and N₂ molecules.", "Our list of phases has no other structure of this formula, so none was compared.", "In a crystal of molecules, the gap in r²SCAN+rVV10 was typically 35 to 45% narrower than by G₀W₀ in our tests."], "caution": "Some of these results are doubtful; see the notes after them.", "values": {"formation_energy_eV_per_atom": -0.204, "energy_above_hull_meV_per_atom": 147, "cohesive_energy_eV_per_atom": 4.81, "band_gap_eV": 3.14, "gap_is_direct": true, "least_direct_gap_eV": 3.14, "density_g_per_cm3": 1.36, "volume_Å3_per_atom": 8.68, "magnetic_order": "none", "covalent_groups_of_non_metals_per_formula_unit": {"C19H24N4O3": 1}, "dimensions_of_bonding": 0, "is_polar": true, "nearest_neighbours_Å": {"H–N": 1.02, "C–H": 1.08, "C–O": 1.22, "C–N": 1.33, "C–C": 1.39}, "neighbours": {"C1": "1 O at 1.24 Å, 1 N at 1.34 Å and 1 C at 1.50 Å", "C2, C6, C13 and C16": "1 H at 1.08 to 1.09 Å and 2 C at 1.39 to 1.40 Å (C–C–C 118 to 120°)", "C3 and C15": "3 C at 1.39 to 1.50 Å", "C4 and C5": "2 H at 1.09 Å (108° apart), 1 N at 1.44 to 1.45 Å and 1 C at 1.53 Å (N–C–C 110 to 112°)", "C7, C12, C14 and C17": "3 H at 1.08 to 1.09 Å and 1 C at 1.50 to 1.52 Å", "C8 and C11": "1 N at 1.34 Å and 2 C at 1.40 to 1.48 Å", "C9": "2 O at 1.22 and 1.35 Å and 1 N at 1.35 Å", "C10": "1 O at 1.47 Å and 3 C at 1.52 Å", "C18 and C19": "1 H at 1.09 Å, 1 N at 1.33 Å and 1 C at 1.39 Å (N–C–C 123°)", "H1, H3, H4, H5, H6, H7, H8, H10, H11, H12, H13, H14, H15, H16, H17, H18, H19, H20, H21, H22, H23 and H24": "1 C at 1.08 to 1.09 Å", "H2 and H9": "1 N at 1.02 Å, facing 1 O at 1.87 to 1.90 Å (N–H···O 157 to 168°)", "O1": "2 C at 1.35 and 1.47 Å (120° apart)", "O2 and O3": "1 C at 1.22 to 1.24 Å", "N1 and N4": "2 C at 1.33 to 1.34 Å (118° apart)", "N2 and N3": "1 H at 1.02 Å and 2 C at 1.34 to 1.45 Å (C–N–C 123°)"}, "lowest_mixture_of_other_formulas": [{"formula": "NH3·H2O", "space_group": "Pbca", "share_of_atoms": 0.42, "formation_energy_eV_per_atom": -0.675}, {"formula": "C", "share_of_atoms": 0.35}, {"formula": "CH4", "space_group": "I-43m", "share_of_atoms": 0.15, "formation_energy_eV_per_atom": -0.258, "structure_is_from": "the Materials Project"}, {"formula": "NH3", "space_group": "P2_13", "share_of_atoms": 0.08, "formation_energy_eV_per_atom": -0.365, "structure_is_from": "the Materials Project"}], "energy_above_that_mixture_meV_per_atom": 147}, "structure": {"cell": {"a": 5.035, "b": 5.53, "c": 15.705, "alpha": 89.55, "beta": 84.02, "gamma": 86.02}, "sites": [["C", "1a", 0, 0, 0], ["C", "1a", 0.0267, 0.1552, 0.626], ["C", "1a", 0.0718, 0.169, 0.9277], ["C", "1a", 0.1766, 0.7459, 0.1122], ["C", "1a", 0.3454, 0.5062, 0.1012], ["C", "1a", 0.2984, 0.1255, 0.8701], ["C", "1a", 0.3401, 0.8642, 0.4043], ["C", "1a", 0.3507, 0.2916, 0.804], ["C", "1a", 0.4811, 0.2647, 0.2229], ["C", "1a", 0.5363, 0.0102, 0.349], ["C", "1a", 0.5849, 0.2471, 0.7394], ["C", "1a", 0.6476, 0.1993, 0.4026], ["C", "1a", 0.6444, 0.4146, 0.6744], ["C", "1a", 0.753, 0.8397, 0.3032], ["C", "1a", 0.8701, 0.3699, 0.6164], ["C", "1a", 0.9068, 0.3778, 0.9178], ["C", "1a", 0.9518, 0.5477, 0.548], ["C", "1a", 0.9527, -0.0013, 0.6924], ["C", "1a", 0.9794, 0.5362, 0.8518], ["H", "1a", 0.0734, 0.8321, 0.7027], ["H", "1a", 0.0978, 0.3143, 0.1923], ["H", "1a", 0.1396, 0.6215, 0.5606], ["H", "1a", 0.2079, 0.1132, 0.5834], ["H", "1a", 0.1694, -0.0203, 0.4322], ["H", "1a", 0.3013, 0.4154, 0.0431], ["H", "1a", 0.2673, 0.7227, 0.3665], ["H", "1a", 0.2338, 0.8422, 0.1673], ["H", "1a", 0.3968, 0.9487, 0.0186], ["H", "1a", 0.4418, 0.778, 0.4558], ["H", "1a", 0.4316, 0.9644, 0.8735], ["H", "1a", 0.5582, 0.5369, 0.0949], ["H", "1a", 0.4869, 0.3277, 0.4299], ["H", "1a", 0.5178, 0.5806, 0.6719], ["H", "1a", 0.6696, 0.733, 0.2556], ["H", "1a", 0.7393, 0.1099, 0.4557], ["H", "1a", 0.7274, 0.4161, 0.961], ["H", "1a", 0.7978, 0.2974, 0.3643], ["H", "1a", 0.8025, 0.6996, 0.5454], ["H", "1a", 0.8305, 0.7132, 0.3498], ["H", "1a", 0.9173, 0.9366, 0.2726], ["H", "1a", 0.8574, 0.7026, 0.8424], ["H", "1a", 0.9866, 0.4615, 0.4851], ["H", "1a", 0.965, 0.7132, 0.1245], ["O", "1a", 0.3692, 0.131, 0.288], ["O", "1a", 0.7194, 0.2999, 0.2102], ["O", "1a", 0.7638, 0.9651, 0.0238], ["N", "1a", 0.1951, 0.4952, 0.7957], ["N", "1a", 0.209, 0.8965, 0.0367], ["N", "1a", 0.2901, 0.3543, 0.1752], ["N", "1a", 0.7367, 0.0414, 0.7481]], "relaxed_in": "r²SCAN+rVV10", "before_relaxation": {"source": "a measured one from the Crystallography Open Database", "space_group": "P1", "cell": {"a": 5.056, "b": 5.63, "c": 16.199, "alpha": 87.4, "beta": 83.94, "gamma": 84.69}, "sites": [["C", "1a", 0, 0, 0], ["C", "1a", 0.0022, 0.1633, 0.6298], ["C", "1a", 0.0641, 0.1669, 0.9266], ["C", "1a", 0.1755, 0.7582, 0.1133], ["C", "1a", 0.2651, 0.5085, 0.102], ["C", "1a", 0.2876, 0.1247, 0.8701], ["C", "1a", 0.3039, 0.8974, 0.4075], ["C", "1a", 0.3319, 0.2904, 0.8046], ["C", "1a", 0.4141, 0.2844, 0.2243], ["C", "1a", 0.4913, 0.0341, 0.3478], ["C", "1a", 0.5648, 0.2478, 0.7413], ["C", "1a", 0.6072, 0.2193, 0.3942], ["C", "1a", 0.6208, 0.4156, 0.6765], ["C", "1a", 0.6999, 0.8614, 0.3035], ["C", "1a", 0.8399, 0.3741, 0.6194], ["C", "1a", 0.8936, 0.3721, 0.9158], ["C", "1a", 0.9127, 0.5515, 0.5506], ["C", "1a", 0.933, 0.0061, 0.6947], ["C", "1a", 0.9595, 0.5284, 0.8494], ["H", "1a", 0.0413, 0.8647, 0.7002], ["H", "1a", 0.0566, 0.3311, 0.1944], ["H", "1a", 0.0757, 0.6159, 0.5602], ["H", "1a", 0.1549, 0.1291, 0.5936], ["H", "1a", 0.1664, 0.0068, 0.4334], ["H", "1a", 0.1725, 0.448, 0.059], ["H", "1a", 0.2244, 0.784, 0.3775], ["H", "1a", 0.2753, 0.8201, 0.1543], ["H", "1a", 0.3662, 0.9285, 0.0151], ["H", "1a", 0.4022, 0.8148, 0.4493], ["H", "1a", 0.4052, 0.9893, 0.8758], ["H", "1a", 0.4547, 0.4938, 0.0837], ["H", "1a", 0.4688, 0.3402, 0.4119], ["H", "1a", 0.5092, 0.5555, 0.6722], ["H", "1a", 0.617, 0.7701, 0.2665], ["H", "1a", 0.6827, 0.145, 0.4419], ["H", "1a", 0.7401, 0.4038, 0.952], ["H", "1a", 0.7439, 0.2908, 0.3584], ["H", "1a", 0.7724, 0.6783, 0.5493], ["H", "1a", 0.7815, 0.7557, 0.3436], ["H", "1a", 0.8338, 0.9487, 0.2724], ["H", "1a", 0.8484, 0.6677, 0.843], ["H", "1a", 0.9367, 0.4737, 0.4985], ["H", "1a", 0.9885, 0.7712, 0.1349], ["O", "1a", 0.3124, 0.1508, 0.2901], ["O", "1a", 0.6484, 0.3224, 0.2097], ["O", "1a", 0.7677, 0.9634, 0.0231], ["N", "1a", 0.1725, 0.4897, 0.7947], ["N", "1a", 0.208, 0.9042, 0.0368], ["N", "1a", 0.2167, 0.3651, 0.1783], ["N", "1a", 0.7209, 0.0448, 0.7497]]}}, "measured": ["Measured at 100 K: a = 5.056 Å, b = 5.630 Å, c = 16.199 Å, α = 87.40°, β = 83.94° and γ = 84.69° (Pope et al., Dalton transactions, 2005; COD 7008282). The relaxed volume is 4.9% smaller. In the measured cell, the relaxed fractional coordinates put every atom but H within 0.26 Å of its measured place, and every H within 0.55 Å. A measured place of H is often rough, above all where it was found with X-rays, which hardly see H and put it too near the atom that it is bonded to."], "notes_on_the_results": {"notes": ["DFT reaches this structure both by itself and after a learned potential has taken the relaxation's first steps. No distortion of lower symmetry was looked for, except any that an order of spins or orbitals brings, so the crystal may be unstable against one.", "The crystal's relaxation moved far from the starting structure.", "The strongest bonds, judged by their lengths, form separate C₁₉H₂₄O₃N₄ groups, and the shortest contact between those is H–O at 1.87 Å. Between atoms other than H it is O–N at 2.83 Å.", "No moments survive from a start with parallel spins.", "The band gap is direct, at the zone-boundary point k = (0.5, 0.5, 0). The valence bands are as high at a point near k = (0.29, 0.27, 0.22), to within 0.01 eV. Here k is in the reciprocal axes of the conventional cell."]}, "run_times": {"relaxation_and_ground_state": ["The learned potential PET-MAD, first guess at the structure, which DFT may not use (50 atoms): 47 s on 4 vCPUs (AMD EPYC).", "r²SCAN+rVV10 single point, 2 runs (50 atoms, 24 k-points, spin-polarised): 17 to 28 s each on 16 vCPUs (AMD EPYC).", "r²SCAN+rVV10 relaxation, 4 runs (50 atoms): from 14 s (24 k-points, 2 steps) to 37 s (24 k-points, 13 steps) on 16 vCPUs (AMD EPYC), summing to 1.8 min.", "r²SCAN+rVV10 single point with band energies, 2 runs (50 atoms, 24 k-points): 20 s (bands at 30 k-points) and 31 s (bands at 70 k-points) on 16 vCPUs (AMD EPYC).", "Together these used 58 vCPU-minutes."]}}